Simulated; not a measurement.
{"material": "amorphous AlN on monolayer MoS₂", "family": "amorphous insulators on monolayer channels", "design": {"channel": "MoS2", "host": "Al", "guest": null, "share": 0.3, "nitrogen": 1}, "what": "one periodic stack of amorphous AlN and monolayer MoS₂, with two interfaces", "formula": "Al79Mo12H8N81OS24", "method": "A stack is periodic, with one perfect trigonal prismatic sheet of 12 formula units between the two faces of a film of the insulator. The film was melted and quenched alone by the learned potential PET-MAD, with every mass set to 25 u, and four hydrogens on each face, which extra anions balance (two H₂O in an oxide). Restraints kept it within 21 Å, the anions apart, and each hydrogen on an anion near its face. That potential, with D3's dispersion, laid the sheet on the film and set the stack's height. Then r²SCAN+rVV10 relaxed its atoms for up to about eight steps at Γ, and r²SCAN at one other k-point lined up the sheet and the film's middle by the potentials at their atoms. The insulator's edges are medians over 6 cells of the glass alone, which PET-MAD quenched and r²SCAN relaxed. They are from PBE0 with 1/ε∞ of exact exchange, in one snapshot of PET-MAD's zero-point and 300 K vibrations. The sheet is cut from the 2H crystal, as r²SCAN+rVV10 relaxes that. Its edges are the free sheet's in HSE06, each moved as spin–orbit coupling moves r²SCAN's. The code is our DFT code, but for the crystal, the spin–orbit shifts and the glass's ε∞, which are VASP's.", "check_against_measurements": {"summary": "This method failed its check, against 20 barriers for holes by photoemission on MoS₂ and WS₂ of one or more layers. A change of insulator was 1.31 eV off (root mean square), where 0.5 was allowed and predicting no change gives 1.28. The values were 1.0 eV off, and the worst, one each of TiO₂ and ZnO, 2.5 eV. Three changes of channel on silica were 0.95 eV off, against 0.57. Six conduction edges by internal photoemission were from 0.4 eV too low to 1.4 eV too high. These figures are from before hydrogen was tethered to the anions in the melt. The channel's gap, which the barrier for electrons subtracts, is unchecked, as are the density, the permittivity and the bonds.", "properties": {}}, "caveats": ["The barriers rest on the dipoles of the film's faces, which the potential and the assumed amount of hydrogen set, and the standard errors leave that out. The potential feels no long-range field, and nothing keeps a film unpolarised. So a stack's barriers are for the film's middle, between faces whose own can differ by 2 eV. An insulator that is grown on a sheet may meet it quite differently, and its screening of the sheet's gap isn't included.", "A stack has a gap if r²SCAN gives it over 0.3 eV at its one k-point. The others are averaged in, and the mean is unsound if they are the majority.", "By our own rule, a cell is partly crystallised if its cations' strongest Bragg peak is over half a perfect crystal's. Glassy ones have 0.15 to 0.4 of it, and some lie between.", "The hybrid's gaps of these glasses can miss those of real films by about 2 eV either way. Silica's is 9.9 eV against a measured 8.9 (Afanas'ev and Stesmans, 2000).", "The quick quench leaves defects in some films, such as molecules of water, or silicon with under four anions."], "this_stack": {"electron_barrier_ev": 1.711, "hole_barrier_ev": -0.16, "r2scan_gap_at_one_k_point_ev": 0.288}, "mean_of_all_stacks": {"electron_barrier_ev": 1.31, "hole_barrier_ev": 0.24, "percent_with_a_gap": 68.75}, "partly_crystallised": false, "strongest_bragg_peak_of_the_cations": 0.258, "closest_pair_across_without_hydrogen": {"atoms": "S–Al", "angstrom": 2.46}, "hydrogens_on_no_anion": 0, "quench_ps": 14.7, "structure_from_learned_potential": {"lattice_angstrom": [[11.0, 0.0, 0.0], [-5.5, 9.526, 0.0], [0.0, 0.0, 26.828]], "sites_fractional": [["Mo", 0.1188, 0.634, 0.0558], ["S", 0.7889, 0.3015, 0.9968], ["S", 0.7881, 0.3044, 0.1134], ["Mo", 0.287, 0.9713, 0.0565], ["S", 0.9558, 0.6378, 0.997], ["S", 0.9535, 0.6353, 0.1134], ["Mo", 0.1209, 0.138, 0.0575], ["S", 0.7884, 0.8053, 0.9979], ["S", 0.7886, 0.8014, 0.1145], ["Mo", 0.2887, 0.4713, 0.0555], ["S", 0.9543, 0.1347, 0.9989], ["S", 0.955, 0.1387, 0.1154], ["Mo", 0.4557, 0.802, 0.0567], ["S", 0.121, 0.4689, 0.9976], ["S", 0.1209, 0.4697, 0.1139], ["Mo", 0.455, 0.304, 0.0553], ["S", 0.1197, 0.9734, 0.9999], ["S", 0.1184, 0.9675, 0.1142], ["Mo", 0.622, 0.6373, 0.0556], ["S", 0.2866, 0.3027, 0.9982], ["S", 0.2908, 0.3082, 0.1136], ["Mo", 0.7895, 0.9697, 0.0579], ["S", 0.4555, 0.6379, 0.9976], ["S", 0.4552, 0.6361, 0.1141], ["Mo", 0.6217, 0.1374, 0.0555], ["S", 0.2881, 0.8022, 0.0007], ["S", 0.2856, 0.8015, 0.1138], ["Mo", 0.7891, 0.4696, 0.0545], ["S", 0.4534, 0.1368, 0.9978], ["S", 0.4565, 0.1383, 0.1134], ["Mo", 0.9537, 0.8027, 0.0555], ["S", 0.6217, 0.4707, 0.9969], ["S", 0.6239, 0.4703, 0.1122], ["Mo", 0.9543, 0.3025, 0.0559], ["S", 0.6246, 0.9685, 0.9999], ["S", 0.6194, 0.9711, 0.1142], ["N", 0.721, 0.7711, 0.4824], ["Al", 0.977, 0.5252, 0.2997], ["N", 0.4606, 0.928, 0.6706], ["Al", 0.6055, 0.5777, 0.6546], ["Al", 0.6966, 0.3938, 0.6877], ["N", 0.7477, 0.0839, 0.8432], ["N", 0.3339, 0.4881, 0.3678], ["N", 0.0349, 0.2049, 0.5157], ["Al", 0.7121, 0.7813, 0.5541], ["Al", 0.2575, 0.8016, 0.5684], ["N", 0.9439, 0.2341, 0.7429], ["N", 0.2608, 0.0247, 0.2989], ["O", 0.3929, 0.1387, 0.6283], ["N", 0.1615, 0.5429, 0.786], ["Al", 0.6484, 0.0859, 0.685], ["N", 0.3151, 0.9358, 0.4244], ["Al", 0.0077, 0.4557, 0.3989], ["Al", 0.4816, 0.31, 0.407], ["Al", 0.5157, 0.3155, 0.8685], ["Al", 0.8157, 0.2726, 0.2628], ["Al", 0.4678, 0.6429, 0.3343], ["Al", 0.0633, 0.3442, 0.7972], ["N", 0.6869, 0.6146, 0.8157], ["Al", 0.9772, 0.5541, 0.5022], ["Al", 0.7, 0.5854, 0.467], ["N", 0.5427, 0.334, 0.3392], ["N", 0.6133, 0.9995, 0.4786], ["Al", 0.6003, 0.8356, 0.4636], ["Al", 0.8963, 0.694, 0.681], ["Al", 0.1506, 0.0947, 0.2609], ["N", 0.139, 0.6442, 0.401], ["N", 0.8826, 0.4931, 0.3644], ["Al", 0.5091, 0.3429, 0.5001], ["N", 0.4198, 0.713, 0.4485], ["Al", 0.9072, 0.1935, 0.3419], ["Al", 0.2042, 0.2984, 0.3713], ["Al", 0.7504, 0.803, 0.8252], ["N", 0.3334, 0.0543, 0.721], ["N", 0.7451, 0.2181, 0.5522], ["Al", 0.1506, 0.5126, 0.6061], ["Al", 0.0409, 0.3123, 0.463], ["N", 0.4212, 0.409, 0.8705], ["Al", 0.7348, 0.3028, 0.4904], ["N", 0.8914, 0.6487, 0.4587], ["N", 0.8123, 0.9904, 0.3273], ["Al", 0.7524, 0.5819, 0.5745], ["Al", 0.2948, 0.8319, 0.9101], ["N", 0.5303, 0.7561, 0.8319], ["Al", 0.0125, 0.8189, 0.8674], ["N", 0.7558, 0.2709, 0.6624], ["N", 0.9615, 0.9418, 0.2594], ["N", 0.7904, 0.5288, 0.6353], ["N", 0.9857, 0.451, 0.5693], ["N", 0.4576, 0.6244, 0.665], ["Al", 0.7945, 0.2533, 0.8652], ["Al", 0.5424, 0.8218, 0.6542], ["Al", 0.5051, 0.57, 0.8325], ["N", 0.7067, 0.4156, 0.7569], ["Al", 0.4731, 0.0445, 0.4673], ["N", 0.3284, 0.2448, 0.522], ["N", 0.0916, 0.9568, 0.4722], ["Al", 0.6108, 0.5223, 0.7519], ["Al", 0.319, 0.1078, 0.5683], ["N", 0.9564, 0.1868, 0.6251], ["N", 0.3037, 0.8469, 0.7872], ["N", 0.7828, 0.4257, 0.2737], ["N", 0.5184, 0.3989, 0.6857], ["Al", 0.4117, 0.5756, 0.5975], ["N", 0.6529, 0.832, 0.2225], ["Al", 0.7179, 0.3385, 0.341], ["N", 0.1622, 0.8778, 0.9083], ["N", 0.7001, 0.4493, 0.5239], ["N", 0.4174, 0.4718, 0.7703], ["N", 0.1033, 0.4723, 0.6722], ["N", 0.663, 0.6663, 0.3116], ["Al", 0.2094, 0.4276, 0.2894], ["Al", 0.0765, 0.5588, 0.8482], ["N", 0.2126, 0.2578, 0.3001], ["N", 0.6801, 0.9118, 0.5855], ["N", 0.7287, 0.1795, 0.3353], ["N", 0.4207, 0.1957, 0.815], ["N", 0.987, 0.3663, 0.8606], ["Al", 0.8101, 0.9803, 0.2515], ["Al", 0.1196, 0.097, 0.5165], ["Al", 0.1037, 0.5757, 0.7226], ["Al", 0.0882, 0.7689, 0.7802], ["N", 0.5517, 0.4859, 0.2302], ["N", 0.1342, 0.0719, 0.5841], ["N", 0.4786, 0.9504, 0.9043], ["N", 0.5593, 0.2368, 0.4559], ["N", 0.7634, 0.1131, 0.2289], ["N", 0.2483, 0.6635, 0.8797], ["N", 0.0104, 0.8389, 0.3629], ["N", 0.7245, 0.6698, 0.7085], ["Al", 0.5954, 0.9584, 0.2111], ["N", 0.5954, 0.6065, 0.5841], ["Al", 0.8061, 0.3725, 0.5998], ["N", 0.2444, 0.4028, 0.5935], ["N", 0.4618, 0.8177, 0.3431], ["N", 0.9758, 0.6456, 0.8355], ["N", 0.3695, 0.6012, 0.2704], ["Al", 0.7764, 0.0774, 0.7739], ["Al", 0.079, 0.1762, 0.7353], ["Al", 0.5563, 0.6582, 0.2458], ["Al", 0.3427, 0.0183, 0.2387], ["N", 0.3586, 0.9842, 0.5312], ["N", 0.6926, 0.3401, 0.8541], ["Al", 0.2121, 0.8798, 0.4839], ["N", 0.5173, 0.4674, 0.4473], ["N", 0.8443, 0.9483, 0.7747], ["Al", 0.3492, 0.2055, 0.3255], ["Al", 0.6467, 0.4871, 0.2908], ["N", 0.8848, 0.7756, 0.559], ["N", 0.1545, 0.7067, 0.5097], ["Al", 0.1429, 0.2228, 0.6231], ["Al", 0.3123, 0.9624, 0.6578], ["N", 0.2838, 0.1892, 0.3926], ["Al", 0.3611, 0.4554, 0.7039], ["N", 0.9216, 0.3898, 0.4643], ["Al", 0.3273, 0.3104, 0.8128], ["N", 0.6162, 0.0957, 0.7543], ["Al", 0.3355, 0.7075, 0.8136], ["Al", 0.6373, 0.9845, 0.3333], ["N", 0.1033, 0.9318, 0.8045], ["Al", 0.2794, 0.6376, 0.5002], ["Al", 0.9416, 0.2995, 0.6774], ["N", 0.1313, 0.2134, 0.8029], ["N", 0.7134, 0.955, 0.6858], ["Al", 0.9988, 0.0156, 0.8205], ["Al", 0.5922, 0.9287, 0.863], ["N", 0.1695, 0.8403, 0.6182], ["N", 0.8928, 0.8879, 0.8699], ["Al", 0.1311, 0.8442, 0.3134], ["Al", 0.9782, 0.6683, 0.3969], ["Al", 0.8366, 0.9947, 0.632], ["Al", 0.9359, 0.2556, 0.5612], ["Al", 0.85, 0.8399, 0.3247], ["Al", 0.7884, 0.5216, 0.8175], ["Al", 0.0329, 0.889, 0.6055], ["N", 0.2753, 0.1205, 0.2105], ["Al", 0.6018, 0.2411, 0.7875], ["Al", 0.9164, 0.8102, 0.4898], ["Al", 0.2396, 0.3512, 0.5292], ["Al", 0.1783, 0.9961, 0.4064], ["N", 0.2214, 0.2545, 0.6887], ["Al", 0.6498, 0.0297, 0.5443], ["N", 0.0216, 0.6814, 0.722], ["Al", 0.3343, 0.7558, 0.277], ["Al", 0.4319, 0.9558, 0.7384], ["N", 0.4241, 0.9141, 0.2349], ["Al", 0.3272, 0.7753, 0.3998], ["Al", 0.3834, 0.529, 0.434], ["N", 0.9248, 0.89, 0.6598], ["N", 0.0338, 0.2839, 0.3941], ["N", 0.0103, 0.3663, 0.2922], ["Al", 0.7999, 0.8605, 0.7137], ["N", 0.2319, 0.4563, 0.4785], ["Al", 0.2878, 0.0242, 0.7898], ["N", 0.3221, 0.6708, 0.5724], ["Al", 0.3717, 0.2151, 0.685], ["N", 0.1409, 0.6993, 0.2872], ["H", 0.4556, 0.4004, 0.2235], ["H", 0.2818, 0.1549, 0.1755], ["H", 0.6126, 0.4883, 0.2011], ["H", 0.9575, 0.8795, 0.2304], ["H", 0.2009, 0.9813, 0.9154], ["H", 0.5182, 0.0457, 0.9204], ["H", 0.0319, 0.3368, 0.8879], ["H", 0.2815, 0.6067, 0.8997]]}, "structure_after_r2scan": {"lattice_angstrom": [[11.0, 0.0, 0.0], [-5.5, 9.526, 0.0], [0.0, 0.0, 26.828]], "sites_fractional": [["Mo", 0.1094, 0.6276, 0.0562], ["S", 0.7792, 0.2931, 0.997], ["S", 0.7781, 0.2972, 0.1145], ["Mo", 0.2771, 0.9629, 0.0567], ["S", 0.9457, 0.6303, 0.9968], ["S", 0.943, 0.6268, 0.1143], ["Mo", 0.1109, 0.1298, 0.0583], ["S", 0.7784, 0.7979, 0.9984], ["S", 0.7787, 0.7928, 0.1158], ["Mo", 0.2787, 0.4641, 0.0564], ["S", 0.9444, 0.1271, 0.9995], ["S", 0.946, 0.1308, 0.1171], ["Mo", 0.4456, 0.7949, 0.058], ["S", 0.1102, 0.4604, 0.9983], ["S", 0.111, 0.4627, 0.115], ["Mo", 0.4444, 0.2963, 0.0558], ["S", 0.1095, 0.9651, 0.0], ["S", 0.1087, 0.9588, 0.1152], ["Mo", 0.6121, 0.6302, 0.0563], ["S", 0.2756, 0.2953, 0.9985], ["S", 0.2806, 0.3003, 0.1145], ["Mo", 0.7805, 0.9622, 0.0591], ["S", 0.4454, 0.6309, 0.9982], ["S", 0.4459, 0.6283, 0.1156], ["Mo", 0.6122, 0.1299, 0.0563], ["S", 0.2798, 0.7953, 0.0002], ["S", 0.2752, 0.7943, 0.115], ["Mo", 0.7793, 0.4619, 0.0548], ["S", 0.4444, 0.1298, 0.998], ["S", 0.446, 0.1303, 0.1141], ["Mo", 0.9436, 0.7944, 0.0561], ["S", 0.6112, 0.4631, 0.9972], ["S", 0.6137, 0.462, 0.1127], ["Mo", 0.9441, 0.2943, 0.0571], ["S", 0.6155, 0.9612, 0.0008], ["S", 0.6108, 0.9641, 0.116], ["N", 0.7223, 0.7717, 0.483], ["Al", 0.9785, 0.5263, 0.2988], ["N", 0.4642, 0.931, 0.6702], ["Al", 0.6083, 0.5805, 0.6552], ["Al", 0.6994, 0.3961, 0.6882], ["N", 0.7489, 0.0855, 0.8433], ["N", 0.3355, 0.4894, 0.3667], ["N", 0.037, 0.2073, 0.5156], ["Al", 0.7146, 0.783, 0.5545], ["Al", 0.2624, 0.8052, 0.5681], ["N", 0.9468, 0.236, 0.7428], ["N", 0.2627, 0.0252, 0.2989], ["O", 0.3948, 0.1413, 0.6281], ["N", 0.1648, 0.544, 0.7856], ["Al", 0.6515, 0.0882, 0.6852], ["N", 0.3173, 0.9387, 0.4243], ["Al", 0.0088, 0.4585, 0.3988], ["Al", 0.4847, 0.3123, 0.407], ["Al", 0.5194, 0.3185, 0.8679], ["Al", 0.8149, 0.2724, 0.2625], ["Al", 0.4692, 0.6454, 0.3336], ["Al", 0.0662, 0.3454, 0.7967], ["N", 0.6894, 0.6155, 0.8166], ["Al", 0.9836, 0.5569, 0.5021], ["Al", 0.7022, 0.585, 0.4684], ["N", 0.5443, 0.3352, 0.339], ["N", 0.6148, 1.0, 0.4788], ["Al", 0.602, 0.8361, 0.464], ["Al", 0.8985, 0.6957, 0.6815], ["Al", 0.151, 0.0943, 0.2615], ["N", 0.1401, 0.6473, 0.3995], ["N", 0.8838, 0.4947, 0.3638], ["Al", 0.509, 0.3435, 0.4998], ["N", 0.4221, 0.7143, 0.4478], ["Al", 0.9105, 0.1981, 0.3403], ["Al", 0.2056, 0.2999, 0.3711], ["Al", 0.7534, 0.8044, 0.8255], ["N", 0.3365, 0.0562, 0.7208], ["N", 0.7474, 0.2211, 0.5525], ["Al", 0.1536, 0.5158, 0.6058], ["Al", 0.0427, 0.3142, 0.4625], ["N", 0.4228, 0.4098, 0.8711], ["Al", 0.7376, 0.3084, 0.491], ["N", 0.8941, 0.65, 0.4593], ["N", 0.813, 0.9926, 0.3254], ["Al", 0.7539, 0.5833, 0.5748], ["Al", 0.2964, 0.8324, 0.9095], ["N", 0.5327, 0.757, 0.832], ["Al", 0.0156, 0.8204, 0.8669], ["N", 0.759, 0.2736, 0.6629], ["N", 0.9613, 0.9424, 0.2585], ["N", 0.7939, 0.5307, 0.6355], ["N", 0.9891, 0.4541, 0.5689], ["N", 0.4601, 0.6265, 0.6656], ["Al", 0.7972, 0.2551, 0.8653], ["Al", 0.5463, 0.8249, 0.6535], ["Al", 0.5076, 0.5708, 0.833], ["N", 0.7096, 0.4177, 0.7574], ["Al", 0.4755, 0.0468, 0.4675], ["N", 0.3288, 0.246, 0.5219], ["N", 0.0936, 0.9583, 0.4724], ["Al", 0.6134, 0.5241, 0.7525], ["Al", 0.3201, 0.1088, 0.568], ["N", 0.9593, 0.1894, 0.625], ["N", 0.3073, 0.8485, 0.7869], ["N", 0.7825, 0.4264, 0.2732], ["N", 0.5215, 0.4012, 0.6862], ["Al", 0.4142, 0.5771, 0.598], ["N", 0.655, 0.8332, 0.2203], ["Al", 0.7198, 0.3404, 0.3404], ["N", 0.1629, 0.8775, 0.9097], ["N", 0.6994, 0.4527, 0.5234], ["N", 0.4208, 0.473, 0.771], ["N", 0.1056, 0.4745, 0.6718], ["N", 0.6629, 0.6684, 0.3102], ["Al", 0.2112, 0.4292, 0.2897], ["Al", 0.0798, 0.5597, 0.8476], ["N", 0.2143, 0.2588, 0.2998], ["N", 0.6821, 0.9139, 0.5861], ["N", 0.7302, 0.1813, 0.3324], ["N", 0.4241, 0.1983, 0.8149], ["N", 0.9899, 0.367, 0.86], ["Al", 0.8112, 0.9823, 0.2505], ["Al", 0.1214, 0.0988, 0.5165], ["Al", 0.1072, 0.5781, 0.7221], ["Al", 0.093, 0.7708, 0.7805], ["N", 0.5489, 0.4844, 0.2304], ["N", 0.136, 0.0737, 0.584], ["N", 0.48, 0.9524, 0.9042], ["N", 0.5623, 0.2395, 0.4558], ["N", 0.764, 0.1146, 0.2266], ["N", 0.2512, 0.6646, 0.8796], ["N", 0.0113, 0.8408, 0.3625], ["N", 0.7272, 0.672, 0.7092], ["Al", 0.5956, 0.9586, 0.2097], ["N", 0.5981, 0.6087, 0.5852], ["Al", 0.8106, 0.3755, 0.6007], ["N", 0.2471, 0.4051, 0.5935], ["N", 0.4629, 0.8198, 0.3422], ["N", 0.9795, 0.6472, 0.8355], ["N", 0.3714, 0.6025, 0.2695], ["Al", 0.7796, 0.0792, 0.7739], ["Al", 0.0804, 0.1765, 0.735], ["Al", 0.5588, 0.6605, 0.2455], ["Al", 0.3406, 0.0155, 0.2382], ["N", 0.3619, 0.987, 0.5311], ["N", 0.6955, 0.3416, 0.8546], ["Al", 0.2147, 0.8821, 0.4838], ["N", 0.5192, 0.4692, 0.4471], ["N", 0.8478, 0.9498, 0.7751], ["Al", 0.3509, 0.2067, 0.3256], ["Al", 0.6475, 0.4881, 0.2907], ["N", 0.887, 0.7771, 0.5594], ["N", 0.1599, 0.7099, 0.5095], ["Al", 0.1458, 0.2252, 0.623], ["Al", 0.3161, 0.965, 0.6574], ["N", 0.2861, 0.1916, 0.3924], ["Al", 0.3648, 0.4564, 0.7042], ["N", 0.9235, 0.3921, 0.464], ["Al", 0.3295, 0.3111, 0.8129], ["N", 0.6188, 0.0971, 0.7544], ["Al", 0.3385, 0.7082, 0.8129], ["Al", 0.6381, 0.9863, 0.3329], ["N", 0.1082, 0.9331, 0.8059], ["Al", 0.2842, 0.6399, 0.5003], ["Al", 0.9445, 0.3015, 0.6774], ["N", 0.1339, 0.214, 0.8025], ["N", 0.7169, 0.9576, 0.6861], ["Al", 0.0027, 0.017, 0.8206], ["Al", 0.5928, 0.9299, 0.8621], ["N", 0.1732, 0.843, 0.6178], ["N", 0.896, 0.8893, 0.8705], ["Al", 0.1351, 0.8436, 0.3149], ["Al", 0.978, 0.6694, 0.3969], ["Al", 0.8398, 0.9971, 0.6322], ["Al", 0.9387, 0.2585, 0.561], ["Al", 0.8527, 0.8425, 0.3235], ["Al", 0.7916, 0.5231, 0.8177], ["Al", 0.0353, 0.8906, 0.6056], ["N", 0.2712, 0.1154, 0.2099], ["Al", 0.6047, 0.2422, 0.7874], ["Al", 0.9183, 0.8113, 0.4902], ["Al", 0.241, 0.3533, 0.5289], ["Al", 0.1809, 0.9991, 0.4069], ["N", 0.224, 0.2564, 0.6891], ["Al", 0.6529, 0.0326, 0.5444], ["N", 0.0251, 0.6838, 0.7222], ["Al", 0.3348, 0.7558, 0.276], ["Al", 0.4347, 0.958, 0.7379], ["N", 0.424, 0.9137, 0.2332], ["Al", 0.3286, 0.7772, 0.3998], ["Al", 0.3853, 0.5299, 0.4333], ["N", 0.9288, 0.893, 0.6603], ["N", 0.0353, 0.287, 0.3933], ["N", 0.0105, 0.3661, 0.2911], ["Al", 0.8032, 0.863, 0.7138], ["N", 0.2337, 0.4582, 0.4781], ["Al", 0.2915, 0.0274, 0.7893], ["N", 0.3269, 0.674, 0.5724], ["Al", 0.374, 0.2171, 0.6847], ["N", 0.1415, 0.7011, 0.2848], ["H", 0.4492, 0.4024, 0.226], ["H", 0.2826, 0.1594, 0.1762], ["H", 0.6042, 0.4779, 0.2011], ["H", 0.9588, 0.8809, 0.2294], ["H", 0.2009, 0.9817, 0.9158], ["H", 0.5178, 0.0512, 0.9172], ["H", 0.0356, 0.3363, 0.8866], ["H", 0.285, 0.6074, 0.8991]]}, "definitions": "The barrier for holes is the channel's valence edge less the insulator's, and that for electrons is the insulator's conduction edge less the channel's. By our own rule, the glass's valence edge passes over one filled level for every 20 anions, which in oxides usually puts it 0.2 to 0.7 eV under the highest, and with nitrogen can put it further. Its conduction edge passes over up to as many empty levels that are spread over fewer than ten atoms.", "run_times": ["r²SCAN and HSE06 on the channel in our DFT code, 2 runs (3 to 12 atoms): 8 to 30 s each on 16 vCPUs (AMD EPYC, Intel Xeon).", "melt, quench and vibrations of the glass with PET-MAD, 6 runs (142 atoms): 3,089 to 3,964 s each on 4 vCPUs (AMD EPYC).", "r²SCAN relaxation of the glass in our DFT code, 6 runs (142 atoms): 77 to 174 s each on 16 vCPUs (AMD EPYC, Intel Xeon).", "levels of the glass in our DFT code, once with HSE06 and twice with dielectric-dependent PBE0, 6 runs (142 atoms): 147 to 551 s each on 16 vCPUs (AMD EPYC, Intel Xeon).", "melt and quench of the film with PET-MAD, 16 runs (169 atoms): 2,270 to 3,282 s each on 4 vCPUs (AMD EPYC).", "relaxation of the sheet on the film with PET-MAD and D3, 16 runs (205 atoms): 475 to 1,348 s each on 4 vCPUs (AMD EPYC).", "r²SCAN+rVV10 relaxation of the stack in our DFT code, 16 runs (205 atoms): 54 to 188 s each on 16 vCPUs (AMD EPYC, Intel Xeon)."]}